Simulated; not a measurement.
{"material": "amorphous Hf₆₇Y₃₃ oxynitride with 22% N", "nominal_atomic_percent": {"Hf": 25.25, "N": 13.71, "O": 48.6, "Y": 12.44}, "how_its_cells_were_made": "The learned potential PET-MAD-S 1.6 cooled 6 melts of about 100 atoms (starting temperature 4300 to 4500 K) at 96 to 290 K/ps, with its pressure corrected to DFT's, to 45% of their starting temperature, and then to 300 K in a few ps. VASP, in r²SCAN+rVV10 without spin, then relaxed each glass's atoms and volume at 0 K. Springs kept the hot anions from pairing. So fast a quench leaves more disorder than a real glass has, and the composition may really crystallise or unmix.", "cell": "Number 2 of 6. One cell's values scatter about the glass's.", "atoms_in_the_cell": {"Hf": 24, "N": 13, "O": 48, "Y": 13}, "structure": {"method": "A learned potential's quench, last relaxed in r²SCAN+rVV10 by our DFT code.", "cubic_cell_side_angstrom": 10.871, "positions_angstrom": {"Hf": [[1.05, 6.77, 10.03], [9.51, 0.46, 6.68], [0.69, 5.72, 6.28], [2.27, 3.82, 10.6], [7.09, 3.94, 9.45], [6.06, 7.29, 8.03], [5.76, 1.6, 7.56], [4.44, 3.37, 1.94], [4.17, 2.64, 4.91], [10.43, 3.43, 1.26], [7.52, 8.61, 5.4], [1.08, 9.23, 7.11], [3.24, 7.22, 5.14], [5.16, 0.98, 10.86], [7.51, 3.81, 2.07], [8.05, 1.08, 0.92], [2.31, 0.11, 4.56], [4.78, 9.77, 5.66], [0.2, 0.46, 9.75], [9.34, 6.09, 3.46], [2.74, 9.12, 2.06], [3.81, 4.78, 7.86], [2.03, 1.15, 1.4], [9.45, 7.4, 8.21]], "N": [[6.25, 2.13, 1.62], [5.25, 7.59, 5.18], [6.68, 10.47, 0.33], [3.96, 10.28, 0.95], [3.21, 4.84, 1.28], [8.95, 2.42, 2.57], [1.33, 10.39, 2.9], [4.18, 0.83, 6.15], [2.7, 9.08, 5.82], [3.5, 2.22, 0.41], [0.64, 2.19, 10.75], [8.96, 10.01, 5.17], [0.53, 4.96, 0.14]], "O": [[9.88, 9.65, 8.05], [8.54, 3.29, 0.06], [1.67, 8.24, 8.75], [2.71, 6.22, 6.85], [0.48, 3.77, 6.68], [2.48, 3.35, 8.67], [10.07, 7.6, 10.18], [1.94, 2.07, 4.98], [5.89, 4.85, 1.34], [7.65, 8.09, 9.13], [4.84, 0.27, 8.92], [9.24, 2.02, 5.45], [3.36, 3.67, 6.33], [5.28, 3.37, 8.46], [6.38, 10.16, 4.46], [1.42, 10.39, 0.19], [1.67, 5.92, 4.55], [8.12, 3.51, 7.83], [10.76, 4.7, 2.92], [8.62, 5.51, 9.27], [3.92, 9.89, 3.67], [0.13, 5.91, 8.3], [7.45, 4.87, 3.84], [3.58, 1.77, 3.13], [7.55, 0.68, 7.3], [7.9, 7.61, 3.7], [0.92, 2.45, 2.45], [6.78, 1.82, 9.68], [6.14, 5.83, 9.74], [9.21, 0.22, 10.37], [1.76, 10.83, 8.38], [7.94, 7.06, 6.76], [10.64, 7.5, 2.87], [6.23, 9.2, 7.08], [8.69, 5.48, 1.62], [4.71, 4.27, 3.8], [2.25, 7.63, 0.63], [8.29, 10.61, 2.45], [3.39, 7.32, 3.01], [4.61, 7.95, 9.2], [9.7, 5.28, 5.3], [6.06, 7.57, 1.46], [0.66, 0.05, 5.93], [5.65, 5.52, 7.12], [10.56, 1.64, 8.1], [10.78, 7.66, 6.52], [6.19, 2.6, 5.64], [2.93, 5.63, 9.58]], "Y": [[10.05, 9.55, 3.26], [1.62, 5.98, 2.32], [7.48, 10.27, 9.15], [7.71, 1.11, 4.22], [1.86, 1.96, 7.18], [10.85, 3.07, 4.43], [3.2, 9.62, 9.63], [10.21, 3.84, 8.78], [4.46, 6.45, 0.19], [5.98, 9.63, 2.2], [7.45, 4.57, 6.06], [7.95, 6.85, 0.09], [5.74, 6.32, 3.31]]}}, "density": {"method": "The volume that VASP's r²SCAN+rVV10 gave after the learned potential's quench.", "known_error": "It was 4% from the measured density (root mean square) in 45 oxide glasses and dense films.", "g_per_cm3": 8.26}, "thermal_conductivity": {"method": "Calculated by the harmonic theory of Allen and Feldman, in r²SCAN+rVV10 without spin, by our plane-wave PAW DFT code. That relaxed the cell's atoms again at its volume, to 0.003 eV/Å, and found its force constants by perturbation theory, at 500 eV and Γ. They were interpolated to 4×4×4 wavevectors, with the long-ranged forces of the Born charges. A mode's diffusivity sums its couplings to the others by the heat flux, and we gave that sum's delta function a Gaussian's standard deviation of 1.1 meV, which is four spacings of the lower half of the modes. The modes have Bose–Einstein statistics, and the structure is frozen at every temperature. Anharmonicity, the long free paths of sound waves, any electrons' heat and a film's interfaces are left out.", "known_error": "It usually reads low, and it failed its check on films. For about 55 bulk oxide glasses at room temperature, it gave a median 0.8 of the measured value, and 0.65 to 1.1 for eight in ten. About a quarter of those were measured as diffusivities, which we multiplied by our own heat capacities. For 19 oxide and nitride films the median was 0.8 too, but that range was 0.5 to 1.6, and it predicted the changes between one laboratory's films no better than assuming none. In–Zn and In–Ga–Zn oxides read 0.45 to 0.75, and no oxide of Hf or Zr could be checked. Other temperatures are nearly unchecked, and the cold values can be much lower still, as Si₃N₄'s was at 100 K.", "at_300_k_w_per_m_k": 0.85, "along_x_y_and_z_at_300_k_w_per_m_k": [0.872, 0.829, 0.848], "by_temperature_w_per_m_k": {"100 K": 0.445, "150 K": 0.6, "200 K": 0.713, "250 K": 0.793, "300 K": 0.85, "400 K": 0.919, "500 K": 0.957, "600 K": 0.979}}, "dielectric_response": {"method": "Perturbation theory in r²SCAN+rVV10 by our DFT code, on a shifted 2×2×2 mesh, with the ions' part from the harmonic modes at Γ. One soft mode can dominate that part in a cell.", "known_error": "These weren't themselves checked against measurements. In 356 oxide cells both constants were a median 2% above those of a method in VASP, whose static constant erred by about 25% against measured oxides. That one was 1.6 to 1.8 times too high for five of nine films with much La or Zr, and only 0.4 to 0.6 of the four highest measured constants, those of Nb₂O₅, SrTa₂O₆, LaLuO₃ and a bismuth borate.", "electronic_dielectric_constant": 4.94, "static_dielectric_constant": 26.1, "mean_born_charges_e": {"Hf": 4.76, "N": -3.16, "O": -2.59, "Y": 3.93}}, "notes_on_the_results": {"remarks": ["1 of the 6 melts showed Bragg peaks at first, and ended amorphous only when cooled again, faster."]}, "run_times": ["r²SCAN+rVV10 relaxation, perturbation theory with a field and Allen–Feldman sums in our DFT code (98 atoms): 780 s on 16 vCPUs (AMD EPYC)."]}